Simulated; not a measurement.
{"material": "PtSn₂ on SiGe(110)", "family": "metallic compounds on silicon and germanium", "design": {"semiconductor": "SiGe", "face": "(110)", "contact": "PtSn2"}, "name": "PtSn₂ on SiGe(110)", "semiconductor": "SiGe", "semiconductor_face": "(110)", "contact": "PtSn2", "contact_structure": "relaxed from COD 1539835", "contact_space_group": "Fm-3m", "spin": "none, so any magnetic order is left out", "terminating_element": null, "segregated_element": null, "method": "Periodic cells of alternating semiconductor and contact, each with two interfaces and its own orientation of the contact, which takes the strain. The learned potential PET-MAD chose each cell's endings and arrangement. Our DFT code then relaxed all but the semiconductor's middle in r²SCAN (PAW, 480 eV). A barrier joins r²SCAN's Fermi level to the bulk's HSE06 band edges through the electrostatic potential in that middle, with spin–orbit coupling in the valence edge. It and the interface energy are means of the cell's two interfaces. The interface energy is against the bulk semiconductor and the strained contact, whose strain energy is the learned potential's, at the chemical potentials given, which are in the middle of any range that is left free, and against the pure element for any added atoms. That with no reservoir has each cell at the potentials that favour it least, of those that the two crystals allow. A relaxation has settled once its forces are under 0.12 eV/Å and the next step promises under 0.03 eV, or once they are under 0.35 eV/Å and two steps have gained under 0.03 eV.", "check_against_measurements": {"summary": "This method failed its comparison with measurements on such contacts. Against published barriers of 12 compound contacts on Si and Ge, half of them sputtered nitrides and most with one reading, it was 0.30 eV off (root mean square). The difference between two contacts was 0.36 eV off, which is worse than the 0.26 eV of predicting none, and had the right sign in only 7 of 18 pairs that differ by 0.2 eV or more. Three of the nitrides, including the worst miss, had an amorphous layer at the interface, which the calculation lacks, but it fails without them too. SiGe and interface energies are unchecked. So these values are this method's, and aren't known to be a real contact's.", "properties": {}}, "notes": ["every interface is clean and at 0 K; the search lets the outer 3 to 4 Å of each crystal mix, which for a reactive metal can take up most or all of the contact, as that may be only 11 Å thick", "the search is short and can miss the lowest arrangement, and the barriers have no image lowering or band bending", "the k-mesh is shifted to leave out the zone's centre, so states at a band's very edge aren't sampled; a negative barrier means that the Fermi level lies in the band, and its size is rough", "VASP supplied the band edges' small steps from the k-mesh to the true extrema, and the spin–orbit shift", "SiGe is an ordered crystal, which stands for the alloy with equal parts"], "electron_barrier_eV": 0.79, "hole_barrier_eV": 0.24, "hse06_band_gap_eV": 1.03, "interface_energy_J_per_m2": 0.7, "interface_energy_with_no_reservoir_J_per_m2": 0.96, "values_are": "means over the cells", "cells_without_a_result": 0, "barrier_standard_error_eV": 0.08, "barrier_standard_error_is": "from the 0.14 eV by which such a contact's cells usually scatter", "chemical_potentials_against_the_elements_eV": {"Si": 0.01, "Ge": 0.01, "Pt": -0.79, "Sn": -0.39}, "cells": [{"contact_face": "(110)", "contact_strains_percent": [-1.2, -1.2], "area_angstrom2": 87.0, "formula": "Ge52Pt18Si52Sn33", "electron_barrier_eV": 0.74, "hole_barrier_eV": 0.29, "interface_energy_J_per_m2": 0.72, "k_mesh": [4, 2, 1], "largest_force_eV_per_angstrom": 0.064, "relaxation_settled": true, "thickest_mixed_layer_angstrom": 0.0, "contact_atoms": 51, "contact_atoms_over_3.6_angstrom_from_the_semiconductors": 36, "structure_from_the_learned_potential": {"lattice_angstrom": [[7.841, 0.0, 0.0], [0.0, 11.089, 0.0], [1.348, 3.596, 39.188]], "species": ["Sn", "Sn", "Sn", "Pt", "Sn", "Sn", "Sn", "Pt", "Pt", "Sn", "Pt", "Pt", "Sn", "Sn", "Sn", "Pt", "Sn", "Si", "Ge", "Ge", "Si", "Si", "Si", "Ge", "Ge", "Si", "Ge", "Ge", "Si", "Ge", "Ge", "Si", "Si", "Si", "Si", "Si", "Ge", "Si", "Ge", "Ge", "Ge", "Si", "Si", "Si", "Si", "Ge", "Ge", "Ge", "Ge", "Si", "Si", "Si", "Si", "Ge", "Ge", "Ge", "Ge", "Si", "Si", "Si", "Si", "Ge", "Ge", "Ge", "Ge", "Si", "Si", "Si", "Si", "Ge", "Ge", "Ge", "Ge", "Si", "Si", "Si", "Si", "Ge", "Ge", "Ge", "Ge", "Si", "Si", "Si", "Si", "Ge", "Ge", "Ge", "Ge", "Si", "Si", "Si", "Si", "Ge", "Ge", "Ge", "Ge", "Ge", "Ge", "Si", "Ge", "Ge", "Si", "Si", "Si", "Si", "Ge", "Si", "Ge", "Si", "Si", "Ge", "Ge", "Ge", "Si", "Ge", "Si", "Ge", "Si", "Ge", "Si", "Pt", "Sn", "Sn", "Sn", "Sn", "Pt", "Pt", "Pt", "Sn", "Sn", "Sn", "Pt", "Pt", "Sn", "Sn", "Sn", "Sn", "Sn", "Sn", "Sn", "Sn", "Sn", "Pt", "Pt", "Pt", "Sn", "Sn", "Sn", "Sn", "Sn", "Sn", "Pt", "Pt", "Pt"], "cartesian_positions_angstrom": [[6.028, 7.192, -16.468], [3.457, -0.157, -16.29], [0.911, 3.534, -16.165], [6.19, 4.479, -16.351], [5.984, 1.795, -15.942], [3.578, 5.241, -16.093], [0.754, 9.038, -16.209], [0.855, 0.771, -16.115], [3.35, 8.055, -16.251], [4.807, 9.165, -14.297], [2.209, 4.479, -13.945], [7.145, 7.986, -14.093], [2.46, 1.71, -13.959], [7.277, 5.318, -14.002], [1.992, 7.164, -13.927], [4.954, 0.721, -13.628], [7.519, -0.149, -13.82], [5.506, 2.449, -12.034], [3.764, 4.177, -11.939], [7.524, 3.888, -11.779], [6.214, 8.302, -11.824], [1.808, 2.778, -11.699], [2.256, 8.495, -11.703], [0.24, 9.76, -11.514], [4.274, 9.877, -11.708], [3.918, 5.51, -9.933], [5.851, 1.469, -9.814], [5.897, 6.882, -9.892], [7.816, 5.467, -9.919], [1.976, 6.9, -9.894], [1.971, 1.397, -9.735], [3.959, 0.047, -9.707], [7.829, 0.107, -9.668], [5.878, 8.276, -7.898], [1.932, 8.272, -7.885], [5.896, 2.826, -7.852], [3.943, 4.211, -7.884], [1.998, 2.812, -7.819], [0.033, 4.187, -7.867], [3.908, 9.652, -7.832], [7.824, 9.689, -7.812], [-0.003, 0.005, -5.868], [0.003, 5.55, -5.886], [3.923, -0.012, -5.886], [3.925, 5.556, -5.89], [5.886, 6.935, -5.896], [5.88, 1.397, -5.901], [1.96, 6.932, -5.887], [1.97, 1.387, -5.881], [1.96, 2.772, -3.921], [1.96, 8.317, -3.921], [5.881, 2.772, -3.921], [5.881, 8.317, -3.921], [0.0, 9.703, -3.921], [0.0, 4.158, -3.921], [3.921, 9.703, -3.921], [3.921, 4.158, -3.921], [3.921, 5.545, -1.96], [3.921, 0.0, -1.96], [0.0, 5.545, -1.96], [0.0, 0.0, -1.96], [1.96, 1.386, -1.96], [1.96, 6.931, -1.96], [5.881, 1.386, -1.96], [5.881, 6.931, -1.96], [5.881, 8.317, 0.0], [5.881, 2.772, 0.0], [1.96, 8.317, 0.0], [1.96, 2.772, 0.0], [3.921, 4.158, 0.0], [3.921, 9.703, 0.0], [0.0, 4.158, 0.0], [0.0, 9.703, 0.0], [0.0, 0.0, 1.96], [0.0, 5.545, 1.96], [3.921, 0.0, 1.96], [3.921, 5.545, 1.96], [5.881, 6.931, 1.96], [5.881, 1.386, 1.96], [1.96, 6.931, 1.96], [1.96, 1.386, 1.96], [1.96, 2.772, 3.921], [1.96, 8.317, 3.921], [5.881, 2.772, 3.921], [5.881, 8.317, 3.921], [0.0, 9.703, 3.921], [0.0, 4.158, 3.921], [3.921, 9.703, 3.921], [3.921, 4.158, 3.921], [3.918, 5.549, 5.888], [3.917, -0.014, 5.895], [-0.003, 5.544, 5.887], [-0.006, 0.0, 5.875], [1.963, 1.387, 5.881], [1.954, 6.927, 5.884], [5.877, 1.393, 5.896], [5.88, 6.929, 5.892], [7.815, 9.682, 7.818], [3.895, 9.652, 7.843], [1.98, 2.795, 7.833], [0.02, 4.191, 7.874], [3.933, 4.192, 7.872], [5.891, 2.809, 7.851], [1.926, 8.27, 7.878], [5.863, 8.279, 7.888], [7.81, 0.072, 9.696], [1.976, 1.344, 9.734], [3.948, 11.047, 9.782], [5.821, 1.418, 9.789], [7.794, 5.514, 9.908], [3.922, 5.528, 9.89], [1.984, 6.926, 9.902], [5.869, 6.937, 9.906], [0.194, 9.7, 11.554], [1.79, 2.798, 11.641], [7.492, 3.875, 11.701], [2.275, 8.536, 11.719], [3.787, 4.15, 11.855], [6.065, 8.325, 11.882], [4.254, 9.975, 11.926], [5.509, 2.417, 11.983], [4.893, 0.723, 13.599], [7.364, 10.831, 13.831], [2.266, 7.103, 13.867], [2.381, 1.612, 13.838], [7.434, 5.348, 13.88], [2.272, 4.422, 13.859], [7.403, 8.015, 13.85], [0.95, 0.688, 15.955], [3.724, 10.642, 15.818], [6.013, 1.817, 15.825], [3.653, 5.171, 16.014], [3.451, 7.948, 16.167], [6.266, 4.507, 16.176], [0.964, 3.464, 16.052], [6.049, 7.28, 16.012], [0.917, 8.993, 16.033], [2.23, 7.09, 18.402], [4.891, 3.472, 18.372], [7.442, 10.915, 18.207], [7.487, 5.344, 18.425], [2.264, 1.556, 18.238], [4.808, 8.986, 18.379], [2.253, 4.329, 18.381], [4.847, 0.678, 18.205], [7.443, 8.119, 18.322], [6.184, 7.152, 20.651], [0.918, 3.491, 20.729], [3.534, 10.826, 20.607], [3.512, 5.288, 20.694], [6.103, 1.586, 20.578], [0.955, 9.007, 20.564], [6.164, 4.396, 20.724], [0.92, 0.715, 20.536], [3.563, 8.052, 20.721]]}, "structure_relaxed_in_r2scan": {"lattice_angstrom": [[7.841, 0.0, 0.0], [0.0, 11.089, 0.0], [1.332, 3.619, 39.199]], "species": ["Sn", "Sn", "Sn", "Pt", "Sn", "Sn", "Sn", "Pt", "Pt", "Sn", "Pt", "Pt", "Sn", "Sn", "Sn", "Pt", "Sn", "Si", "Ge", "Ge", "Si", "Si", "Si", "Ge", "Ge", "Si", "Ge", "Ge", "Si", "Ge", "Ge", "Si", "Si", "Si", "Si", "Si", "Ge", "Si", "Ge", "Ge", "Ge", "Si", "Si", "Si", "Si", "Ge", "Ge", "Ge", "Ge", "Si", "Si", "Si", "Si", "Ge", "Ge", "Ge", "Ge", "Si", "Si", "Si", "Si", "Ge", "Ge", "Ge", "Ge", "Si", "Si", "Si", "Si", "Ge", "Ge", "Ge", "Ge", "Si", "Si", "Si", "Si", "Ge", "Ge", "Ge", "Ge", "Si", "Si", "Si", "Si", "Ge", "Ge", "Ge", "Ge", "Si", "Si", "Si", "Si", "Ge", "Ge", "Ge", "Ge", "Ge", "Ge", "Si", "Ge", "Ge", "Si", "Si", "Si", "Si", "Ge", "Si", "Ge", "Si", "Si", "Ge", "Ge", "Ge", "Si", "Ge", "Si", "Ge", "Si", "Ge", "Si", "Pt", "Sn", "Sn", "Sn", "Sn", "Pt", "Pt", "Pt", "Sn", "Sn", "Sn", "Pt", "Pt", "Sn", "Sn", "Sn", "Sn", "Sn", "Sn", "Sn", "Sn", "Sn", "Pt", "Pt", "Pt", "Sn", "Sn", "Sn", "Sn", "Sn", "Sn", "Pt", "Pt", "Pt"], "cartesian_positions_angstrom": [[6.056, 7.198, -16.456], [3.477, -0.126, -16.27], [0.946, 3.545, -16.172], [6.214, 4.502, -16.356], [6.022, 1.812, -15.988], [3.59, 5.269, -16.132], [0.764, 9.058, -16.172], [0.851, 0.778, -16.116], [3.377, 8.061, -16.189], [4.802, 9.244, -14.257], [2.258, 4.509, -14.002], [7.098, 7.992, -14.093], [2.499, 1.753, -13.938], [7.328, 5.318, -13.981], [1.988, 7.154, -13.9], [4.994, 0.783, -13.689], [7.521, -0.109, -13.805], [5.476, 2.459, -12.014], [3.738, 4.191, -11.944], [7.498, 3.866, -11.768], [6.207, 8.297, -11.802], [1.792, 2.763, -11.661], [2.254, 8.469, -11.672], [0.246, 9.752, -11.53], [4.26, 9.833, -11.665], [3.908, 5.501, -9.917], [5.837, 1.468, -9.812], [5.888, 6.879, -9.88], [7.796, 5.45, -9.905], [1.955, 6.878, -9.87], [1.962, 1.387, -9.714], [3.954, 0.048, -9.694], [7.819, 0.096, -9.671], [5.87, 8.277, -7.892], [1.92, 8.269, -7.878], [5.897, 2.817, -7.844], [3.942, 4.198, -7.876], [1.995, 2.805, -7.803], [0.029, 4.176, -7.858], [3.895, 9.642, -7.836], [7.813, 9.683, -7.814], [-0.004, -0.0, -5.872], [0.003, 5.548, -5.885], [3.921, -0.017, -5.89], [3.922, 5.552, -5.89], [5.882, 6.931, -5.894], [5.878, 1.391, -5.898], [1.957, 6.931, -5.882], [1.967, 1.379, -5.874], [1.96, 2.772, -3.921], [1.96, 8.317, -3.921], [5.881, 2.772, -3.921], [5.881, 8.317, -3.921], [0.0, 9.703, -3.921], [0.0, 4.158, -3.921], [3.921, 9.703, -3.921], [3.921, 4.158, -3.921], [3.921, 5.545, -1.96], [3.921, 0.0, -1.96], [0.0, 5.545, -1.96], [0.0, 0.0, -1.96], [1.96, 1.386, -1.96], [1.96, 6.931, -1.96], [5.881, 1.386, -1.96], [5.881, 6.931, -1.96], [5.881, 8.317, 0.0], [5.881, 2.772, 0.0], [1.96, 8.317, 0.0], [1.96, 2.772, 0.0], [3.921, 4.158, 0.0], [3.921, 9.703, 0.0], [0.0, 4.158, 0.0], [0.0, 9.703, 0.0], [0.0, 0.0, 1.96], [0.0, 5.545, 1.96], [3.921, 0.0, 1.96], [3.921, 5.545, 1.96], [5.881, 6.931, 1.96], [5.881, 1.386, 1.96], [1.96, 6.931, 1.96], [1.96, 1.386, 1.96], [1.96, 2.772, 3.921], [1.96, 8.317, 3.921], [5.881, 2.772, 3.921], [5.881, 8.317, 3.921], [0.0, 9.703, 3.921], [0.0, 4.158, 3.921], [3.921, 9.703, 3.921], [3.921, 4.158, 3.921], [3.919, 5.546, 5.889], [3.917, -0.012, 5.893], [-0.001, 5.544, 5.883], [-0.005, 0.001, 5.875], [1.962, 1.383, 5.878], [1.953, 6.925, 5.881], [5.877, 1.392, 5.895], [5.879, 6.93, 5.892], [7.818, 9.682, 7.822], [3.89, 9.652, 7.838], [1.977, 2.787, 7.828], [0.022, 4.188, 7.868], [3.93, 4.181, 7.868], [5.896, 2.808, 7.845], [1.926, 8.269, 7.871], [5.864, 8.29, 7.877], [7.81, 0.064, 9.711], [1.98, 1.34, 9.736], [3.955, 11.044, 9.769], [5.818, 1.415, 9.778], [7.789, 5.512, 9.893], [3.923, 5.523, 9.876], [1.985, 6.923, 9.89], [5.866, 6.938, 9.885], [0.213, 9.657, 11.555], [1.775, 2.823, 11.616], [7.451, 3.852, 11.678], [2.32, 8.549, 11.694], [3.783, 4.168, 11.854], [6.059, 8.304, 11.859], [4.294, 9.987, 11.918], [5.469, 2.406, 11.967], [4.905, 0.731, 13.621], [7.372, 10.861, 13.805], [2.251, 7.108, 13.839], [2.391, 1.585, 13.796], [7.456, 5.347, 13.849], [2.294, 4.429, 13.882], [7.381, 8.01, 13.842], [0.979, 0.67, 15.956], [3.727, 10.659, 15.818], [6.015, 1.805, 15.838], [3.641, 5.187, 16.015], [3.466, 7.946, 16.138], [6.256, 4.513, 16.146], [0.966, 3.437, 16.033], [6.076, 7.271, 16.01], [0.919, 8.995, 15.993], [2.248, 7.106, 18.381], [4.887, 3.47, 18.361], [7.455, 10.921, 18.206], [7.47, 5.337, 18.41], [2.261, 1.557, 18.239], [4.81, 9.003, 18.362], [2.224, 4.328, 18.392], [4.846, 0.676, 18.25], [7.478, 8.124, 18.312], [6.199, 7.176, 20.636], [0.926, 3.511, 20.759], [3.556, 10.85, 20.658], [3.507, 5.306, 20.694], [6.107, 1.616, 20.611], [0.961, 9.025, 20.566], [6.175, 4.415, 20.736], [0.934, 0.741, 20.561], [3.565, 8.074, 20.718]]}}, {"contact_face": "(111)", "contact_strains_percent": [-1.2, -3.2], "area_angstrom2": 87.0, "formula": "Ge49Pt21Si51Sn33", "electron_barrier_eV": 0.82, "hole_barrier_eV": 0.22, "interface_energy_J_per_m2": 0.71, "rough_electron_barriers_at_the_semiconductors_upper_and_lower_faces_from_the_field_in_its_middle_eV": [0.74, 0.89], "k_mesh": [4, 2, 1], "largest_force_eV_per_angstrom": 0.061, "relaxation_settled": true, "thickest_mixed_layer_angstrom": 0.7, "contact_atoms": 54, "contact_atoms_over_3.6_angstrom_from_the_semiconductors": 30, "structure_from_the_learned_potential": {"lattice_angstrom": [[-7.841, 0.0, 0.0], [-3.921, -11.089, 0.0], [0.772, -0.385, 38.369]], "species": ["Sn", "Sn", "Sn", "Sn", "Sn", "Sn", "Sn", "Sn", "Sn", "Sn", "Pt", "Pt", "Pt", "Pt", "Pt", "Si", "Si", "Ge", "Pt", "Ge", "Si", "Ge", "Ge", "Si", "Ge", "Ge", "Ge", "Si", "Si", "Ge", "Si", "Si", "Ge", "Si", "Si", "Si", "Ge", "Ge", "Ge", "Si", "Si", "Si", "Si", "Ge", "Ge", "Ge", "Ge", "Si", "Si", "Si", "Si", "Ge", "Ge", "Ge", "Ge", "Si", "Si", "Si", "Si", "Ge", "Ge", "Ge", "Ge", "Si", "Si", "Si", "Si", "Ge", "Ge", "Ge", "Ge", "Si", "Si", "Si", "Si", "Ge", "Ge", "Ge", "Ge", "Si", "Si", "Si", "Si", "Ge", "Ge", "Ge", "Ge", "Si", "Si", "Si", "Si", "Ge", "Ge", "Ge", "Ge", "Ge", "Ge", "Si", "Si", "Si", "Si", "Ge", "Ge", "Si", "Ge", "Ge", "Ge", "Si", "Si", "Ge", "Si", "Ge", "Si", "Si", "Si", "Si", "Sn", "Sn", "Sn", "Pt", "Pt", "Pt", "Pt", "Pt", "Sn", "Sn", "Sn", "Sn", "Sn", "Sn", "Sn", "Sn", "Sn", "Sn", "Pt", "Pt", "Pt", "Pt", "Pt", "Sn", "Sn", "Sn", "Sn", "Sn", "Sn", "Sn", "Sn", "Sn", "Sn", "Pt", "Pt", "Pt", "Pt", "Pt"], "cartesian_positions_angstrom": [[-7.175, -8.809, -16.074], [-3.261, -2.26, -16.063], [-7.202, -4.38, -16.076], [-7.188, 0.104, -16.024], [-3.416, -6.658, -15.996], [-8.678, -6.596, -14.366], [-4.436, 0.031, -14.19], [-8.458, -2.075, -14.169], [-4.724, -4.496, -13.924], [-4.816, -8.929, -13.831], [-3.182, -2.293, -13.329], [-7.45, -4.48, -13.289], [-7.544, -8.704, -13.251], [-10.925, -10.936, -13.254], [-3.215, -6.738, -13.182], [-2.031, -4.339, -12.525], [-9.852, -8.832, -12.393], [-5.162, -1.489, -11.937], [-6.25, -10.873, -11.855], [-7.045, -6.623, -11.846], [-6.833, -3.119, -11.518], [-8.139, -1.088, -11.327], [-4.691, -7.12, -11.246], [-4.001, -0.135, -10.258], [-5.405, -9.305, -10.092], [-2.033, -4.354, -10.012], [-9.577, -9.498, -9.964], [-7.931, -5.746, -9.745], [-4.089, -5.52, -9.615], [-6.101, -4.211, -9.54], [-11.491, -10.828, -9.519], [-1.951, -2.789, -8.063], [-3.886, -1.342, -8.061], [-5.907, -8.36, -7.884], [-9.788, -8.316, -7.862], [-5.891, -2.681, -7.771], [-7.86, -1.329, -7.766], [-7.846, -6.98, -7.739], [-3.947, -6.96, -7.736], [-7.834, -5.504, -5.864], [-3.895, -5.524, -5.847], [-3.917, -0.05, -5.968], [-0.028, 0.02, -5.825], [-9.797, -9.73, -5.905], [-5.909, -9.715, -5.896], [-5.852, -4.138, -5.862], [-1.951, -4.1, -5.965], [-5.881, -2.772, -3.921], [-1.96, -2.772, -3.921], [-5.881, -8.317, -3.921], [-9.802, -8.317, -3.921], [-7.841, -6.931, -3.921], [-3.921, -6.931, -3.921], [-3.921, -1.386, -3.921], [-7.841, -1.386, -3.921], [-3.921, 0.0, -1.96], [0.0, 0.0, -1.96], [-3.921, -5.545, -1.96], [-7.841, -5.545, -1.96], [-5.881, -4.158, -1.96], [-1.96, -4.158, -1.96], [-5.881, -9.703, -1.96], [-9.802, -9.703, -1.96], [-5.881, -8.317, 0.0], [-9.802, -8.317, 0.0], [-1.96, -2.772, 0.0], [-5.881, -2.772, 0.0], [-3.921, -1.386, 0.0], [-7.841, -1.386, 0.0], [-3.921, -6.931, 0.0], [-7.841, -6.931, 0.0], [-3.921, -5.545, 1.96], [-7.841, -5.545, 1.96], [0.0, 0.0, 1.96], [-3.921, 0.0, 1.96], [-5.881, -9.703, 1.96], [-9.802, -9.703, 1.96], [-1.96, -4.158, 1.96], [-5.881, -4.158, 1.96], [-1.96, -2.772, 3.921], [-5.881, -2.772, 3.921], [-9.802, -8.317, 3.921], [-5.881, -8.317, 3.921], [-3.921, -6.931, 3.921], [-7.841, -6.931, 3.921], [-7.841, -1.386, 3.921], [-3.921, -1.386, 3.921], [-0.002, 0.022, 5.835], [-3.937, -0.005, 5.929], [-7.843, -5.553, 5.892], [-3.917, -5.574, 5.925], [-1.972, -4.168, 5.871], [-5.865, -4.181, 5.868], [-9.814, -9.684, 5.912], [-5.884, -9.7, 5.877], [-7.831, -1.424, 7.716], [-7.848, -7.004, 7.816], [-1.968, -2.756, 7.806], [-5.85, -8.32, 7.84], [-5.899, -2.792, 7.818], [-9.832, -8.307, 7.908], [-3.947, -1.379, 7.943], [-3.922, -6.883, 7.977], [-7.72, -0.019, 9.608], [-5.82, -9.803, 9.711], [-6.022, -4.238, 9.711], [-1.91, -4.156, 9.731], [-7.896, -5.732, 9.822], [-7.87, -11.024, 9.926], [-9.819, -9.591, 9.932], [-3.96, -5.405, 9.961], [-7.438, -1.209, 11.629], [-1.366, -2.89, 11.718], [-5.236, -8.814, 11.779], [-6.899, -3.558, 11.832], [-10.743, -8.982, 12.229], [-7.628, -6.894, 12.318], [-3.877, -0.398, 12.536], [-3.788, -5.091, 12.608], [-6.471, -0.055, 13.539], [-10.117, -7.099, 13.624], [-6.511, -9.277, 13.662], [-2.68, -2.689, 13.629], [-6.313, -4.848, 13.685], [-1.193, -0.411, 14.388], [-5.287, -2.468, 14.51], [-8.945, -4.753, 14.527], [-4.985, -7.16, 14.557], [-8.97, -9.225, 14.73], [-6.401, -4.812, 16.457], [-2.573, -2.573, 16.408], [-6.496, -0.327, 16.43], [-6.416, -9.268, 16.476], [-2.48, -6.982, 16.453], [-5.092, -7.026, 17.465], [-9.039, -4.77, 17.473], [-5.152, -2.55, 17.471], [-1.223, -0.384, 17.465], [-9.049, -9.232, 17.544], [-7.736, -2.577, 18.444], [-3.814, -0.366, 18.463], [-3.809, -9.244, 18.468], [-7.718, -7.002, 18.422], [-3.809, -4.768, 18.451], [-5.16, -7.001, 20.286], [-9.077, -4.792, 20.322], [-5.142, -2.552, 20.328], [-1.23, -0.37, 20.314], [-9.065, -9.228, 20.352], [-3.848, -9.235, 21.276], [-7.767, -6.999, 21.237], [-3.842, -4.801, 21.309], [-7.733, -2.547, 21.278], [-3.8, -0.364, 21.329]]}, "structure_relaxed_in_r2scan": {"lattice_angstrom": [[-7.841, 0.0, 0.0], [-3.921, -11.089, 0.0], [0.805, -0.374, 38.334]], "species": ["Sn", "Sn", "Sn", "Sn", "Sn", "Sn", "Sn", "Sn", "Sn", "Sn", "Pt", "Pt", "Pt", "Pt", "Pt", "Si", "Si", "Ge", "Pt", "Ge", "Si", "Ge", "Ge", "Si", "Ge", "Ge", "Ge", "Si", "Si", "Ge", "Si", "Si", "Ge", "Si", "Si", "Si", "Ge", "Ge", "Ge", "Si", "Si", "Si", "Si", "Ge", "Ge", "Ge", "Ge", "Si", "Si", "Si", "Si", "Ge", "Ge", "Ge", "Ge", "Si", "Si", "Si", "Si", "Ge", "Ge", "Ge", "Ge", "Si", "Si", "Si", "Si", "Ge", "Ge", "Ge", "Ge", "Si", "Si", "Si", "Si", "Ge", "Ge", "Ge", "Ge", "Si", "Si", "Si", "Si", "Ge", "Ge", "Ge", "Ge", "Si", "Si", "Si", "Si", "Ge", "Ge", "Ge", "Ge", "Ge", "Ge", "Si", "Si", "Si", "Si", "Ge", "Ge", "Si", "Ge", "Ge", "Ge", "Si", "Si", "Ge", "Si", "Ge", "Si", "Si", "Si", "Si", "Sn", "Sn", "Sn", "Pt", "Pt", "Pt", "Pt", "Pt", "Sn", "Sn", "Sn", "Sn", "Sn", "Sn", "Sn", "Sn", "Sn", "Sn", "Pt", "Pt", "Pt", "Pt", "Pt", "Sn", "Sn", "Sn", "Sn", "Sn", "Sn", "Sn", "Sn", "Sn", "Sn", "Pt", "Pt", "Pt", "Pt", "Pt"], "cartesian_positions_angstrom": [[-7.197, -8.822, -16.029], [-3.291, -2.296, -16.006], [-7.218, -4.398, -16.054], [-7.198, 0.092, -15.995], [-3.434, -6.657, -15.968], [-8.666, -6.607, -14.381], [-4.367, 0.01, -14.149], [-8.421, -2.079, -14.151], [-4.724, -4.514, -13.887], [-4.8, -8.952, -13.805], [-3.141, -2.34, -13.285], [-7.454, -4.496, -13.3], [-7.536, -8.696, -13.221], [-10.844, -10.898, -13.269], [-3.195, -6.77, -13.198], [-2.004, -4.379, -12.488], [-9.811, -8.795, -12.33], [-5.159, -1.46, -11.921], [-6.27, -10.872, -11.79], [-7.044, -6.621, -11.843], [-6.819, -3.114, -11.528], [-8.121, -1.076, -11.359], [-4.683, -7.103, -11.254], [-4.039, -0.142, -10.207], [-5.38, -9.283, -10.1], [-2.013, -4.348, -9.981], [-9.559, -9.471, -9.934], [-7.922, -5.757, -9.73], [-4.069, -5.514, -9.616], [-6.094, -4.218, -9.557], [-11.471, -10.82, -9.53], [-1.966, -2.783, -8.044], [-3.91, -1.353, -8.042], [-5.909, -8.361, -7.885], [-9.796, -8.303, -7.835], [-5.91, -2.692, -7.779], [-7.874, -1.334, -7.787], [-7.843, -6.985, -7.726], [-3.954, -6.953, -7.736], [-7.834, -5.505, -5.861], [-3.902, -5.52, -5.842], [-3.924, -0.04, -5.958], [-0.034, 0.009, -5.833], [-9.811, -9.732, -5.899], [-5.909, -9.717, -5.896], [-5.862, -4.135, -5.863], [-1.953, -4.106, -5.962], [-5.881, -2.772, -3.921], [-1.96, -2.772, -3.921], [-5.881, -8.317, -3.921], [-9.802, -8.317, -3.921], [-7.841, -6.931, -3.921], [-3.921, -6.931, -3.921], [-3.921, -1.386, -3.921], [-7.841, -1.386, -3.921], [-3.921, 0.0, -1.96], [0.0, 0.0, -1.96], [-3.921, -5.545, -1.96], [-7.841, -5.545, -1.96], [-5.881, -4.158, -1.96], [-1.96, -4.158, -1.96], [-5.881, -9.703, -1.96], [-9.802, -9.703, -1.96], [-5.881, -8.317, 0.0], [-9.802, -8.317, 0.0], [-1.96, -2.772, 0.0], [-5.881, -2.772, 0.0], [-3.921, -1.386, 0.0], [-7.841, -1.386, 0.0], [-3.921, -6.931, 0.0], [-7.841, -6.931, 0.0], [-3.921, -5.545, 1.96], [-7.841, -5.545, 1.96], [0.0, 0.0, 1.96], [-3.921, 0.0, 1.96], [-5.881, -9.703, 1.96], [-9.802, -9.703, 1.96], [-1.96, -4.158, 1.96], [-5.881, -4.158, 1.96], [-1.96, -2.772, 3.921], [-5.881, -2.772, 3.921], [-9.802, -8.317, 3.921], [-5.881, -8.317, 3.921], [-3.921, -6.931, 3.921], [-7.841, -6.931, 3.921], [-7.841, -1.386, 3.921], [-3.921, -1.386, 3.921], [-0.0, 0.02, 5.835], [-3.934, -0.001, 5.923], [-7.837, -5.546, 5.886], [-3.915, -5.557, 5.913], [-1.967, -4.161, 5.873], [-5.864, -4.172, 5.874], [-9.814, -9.686, 5.909], [-5.881, -9.7, 5.878], [-7.829, -1.409, 7.726], [-7.842, -6.992, 7.806], [-1.965, -2.745, 7.804], [-5.846, -8.308, 7.829], [-5.905, -2.785, 7.825], [-9.822, -8.3, 7.893], [-3.95, -1.378, 7.932], [-3.912, -6.886, 7.944], [-7.71, 0.005, 9.607], [-5.823, -9.794, 9.695], [-6.015, -4.211, 9.734], [-1.913, -4.146, 9.726], [-7.897, -5.715, 9.802], [-7.866, -11.019, 9.895], [-9.808, -9.56, 9.931], [-3.96, -5.405, 9.905], [-7.443, -1.209, 11.617], [-1.384, -2.858, 11.714], [-5.236, -8.886, 11.797], [-6.937, -3.576, 11.861], [-10.73, -8.975, 12.216], [-7.633, -6.901, 12.292], [-3.9, -0.417, 12.504], [-3.786, -5.114, 12.568], [-6.465, -0.035, 13.544], [-10.106, -7.077, 13.625], [-6.506, -9.318, 13.677], [-2.716, -2.705, 13.635], [-6.291, -4.864, 13.715], [-1.189, -0.435, 14.384], [-5.288, -2.479, 14.518], [-8.959, -4.728, 14.545], [-5.0, -7.164, 14.585], [-8.96, -9.215, 14.733], [-6.386, -4.818, 16.452], [-2.577, -2.574, 16.394], [-6.494, -0.332, 16.394], [-6.425, -9.276, 16.474], [-2.459, -6.974, 16.43], [-5.074, -7.036, 17.459], [-9.033, -4.776, 17.482], [-5.158, -2.566, 17.482], [-1.229, -0.376, 17.486], [-9.066, -9.243, 17.567], [-7.751, -2.574, 18.457], [-3.824, -0.376, 18.475], [-3.814, -9.256, 18.483], [-7.71, -7.012, 18.4], [-3.804, -4.775, 18.443], [-5.142, -7.007, 20.272], [-9.055, -4.785, 20.307], [-5.149, -2.549, 20.316], [-1.224, -0.377, 20.319], [-9.062, -9.24, 20.355], [-3.839, -9.241, 21.29], [-7.764, -7.007, 21.174], [-3.828, -4.791, 21.256], [-7.743, -2.543, 21.296], [-3.792, -0.381, 21.336]]}}, {"contact_face": "(110)", "contact_strains_percent": [4.8, 4.8], "area_angstrom2": 65.2, "formula": "Ge38Pt16Si38Sn25", "electron_barrier_eV": 0.82, "hole_barrier_eV": 0.21, "interface_energy_J_per_m2": 0.67, "k_mesh": [4, 4, 1], "largest_force_eV_per_angstrom": 0.08, "relaxation_settled": true, "thickest_mixed_layer_angstrom": 0.2, "contact_atoms": 41, "contact_atoms_over_3.6_angstrom_from_the_semiconductors": 24, "structure_from_the_learned_potential": {"lattice_angstrom": [[3.921, 5.545, 0.0], [-7.841, 5.545, 0.0], [-1.447, 4.525, 39.129]], "species": ["Sn", "Sn", "Sn", "Pt", "Sn", "Pt", "Sn", "Pt", "Pt", "Sn", "Pt", "Sn", "Sn", "Si", "Si", "Ge", "Ge", "Si", "Ge", "Ge", "Si", "Ge", "Si", "Ge", "Si", "Si", "Si", "Ge", "Si", "Ge", "Ge", "Si", "Si", "Si", "Ge", "Ge", "Ge", "Si", "Si", "Si", "Ge", "Ge", "Ge", "Si", "Si", "Si", "Ge", "Ge", "Ge", "Si", "Si", "Si", "Ge", "Ge", "Ge", "Si", "Si", "Si", "Ge", "Ge", "Ge", "Si", "Si", "Si", "Ge", "Ge", "Ge", "Si", "Si", "Si", "Ge", "Ge", "Ge", "Si", "Ge", "Si", "Ge", "Ge", "Si", "Ge", "Si", "Ge", "Si", "Si", "Ge", "Si", "Ge", "Si", "Ge", "Pt", "Pt", "Pt", "Sn", "Sn", "Pt", "Pt", "Sn", "Sn", "Sn", "Pt", "Pt", "Sn", "Sn", "Sn", "Sn", "Pt", "Pt", "Sn", "Sn", "Sn", "Sn", "Pt", "Pt", "Sn", "Sn", "Sn", "Sn"], "cartesian_positions_angstrom": [[-3.824, 6.196, -16.495], [1.929, 5.872, -16.357], [-1.88, 8.741, -15.921], [-0.92, 5.684, -16.193], [0.206, 3.032, -16.016], [-4.741, 8.938, -16.172], [-2.446, 4.122, -14.576], [-4.835, 5.042, -14.221], [-1.442, 1.766, -14.133], [-3.627, 10.83, -14.026], [-2.348, 6.848, -13.868], [-5.021, 7.616, -13.846], [0.169, 6.135, -13.622], [-1.897, 2.758, -11.958], [-2.038, 8.109, -11.917], [-4.051, 4.075, -11.926], [0.006, 4.235, -11.727], [1.985, 2.947, -11.588], [-3.824, 9.697, -11.61], [1.977, 6.984, -9.879], [-3.934, 5.466, -9.915], [-1.988, 6.877, -9.844], [0.016, 5.584, -9.768], [-5.836, 6.93, -9.783], [-3.897, 11.157, -9.765], [-1.983, 8.284, -7.884], [-1.952, 2.789, -7.885], [-3.941, 4.138, -7.895], [-5.854, 8.324, -7.826], [0.023, 4.166, -7.83], [-3.906, 9.726, -7.828], [-3.92, 5.523, -5.91], [-7.84, 5.558, -5.87], [0.003, 5.553, -5.876], [-1.966, 6.929, -5.893], [-5.868, 6.927, -5.874], [1.962, 6.948, -5.903], [-1.96, 8.317, -3.921], [-5.881, 8.317, -3.921], [-1.96, 2.772, -3.921], [-3.921, 4.158, -3.921], [-3.921, 9.703, -3.921], [0.0, 4.158, -3.921], [-3.921, 5.545, -1.96], [0.0, 0.0, -1.96], [0.0, 5.545, -1.96], [-1.96, 6.931, -1.96], [-5.881, 6.931, -1.96], [1.96, 6.931, -1.96], [-1.96, 8.317, 0.0], [-5.881, 8.317, 0.0], [-1.96, 2.772, 0.0], [-3.921, 4.158, 0.0], [-3.921, 9.703, 0.0], [0.0, 4.158, 0.0], [-3.921, 5.545, 1.96], [-7.841, 5.545, 1.96], [0.0, 5.545, 1.96], [-1.96, 6.931, 1.96], [-5.881, 6.931, 1.96], [1.96, 6.931, 1.96], [-1.96, 8.317, 3.921], [1.96, 2.772, 3.921], [-1.96, 2.772, 3.921], [-3.921, 4.158, 3.921], [-3.921, 9.703, 3.921], [0.0, 4.158, 3.921], [-3.934, 5.508, 5.915], [-7.841, 5.561, 5.904], [0.005, 5.544, 5.87], [-1.979, 6.903, 5.837], [-5.864, 6.941, 5.913], [1.958, 6.947, 5.903], [-2.022, 8.314, 7.754], [0.035, 4.124, 7.798], [-1.95, 2.769, 7.898], [-3.965, 4.122, 7.902], [-3.919, 9.763, 7.903], [-5.843, 8.314, 7.908], [-2.071, 6.765, 9.539], [-0.0, 5.589, 9.682], [-1.909, 1.369, 9.874], [-7.736, 5.583, 9.932], [-4.042, 5.422, 9.966], [-5.862, 7.122, 10.015], [-1.806, 8.093, 11.441], [-0.143, 4.349, 11.691], [-2.099, 2.795, 11.855], [-3.551, 9.675, 11.907], [-4.059, 4.123, 11.956], [1.951, 3.131, 12.085], [-0.306, 6.769, 12.66], [-4.602, 6.565, 12.94], [-2.142, 5.254, 13.847], [-6.498, 5.03, 14.123], [-2.15, 2.205, 14.239], [2.372, 4.989, 14.065], [0.517, 2.124, 14.192], [-0.983, 8.387, 14.683], [1.497, 3.568, 16.377], [-2.278, 6.4, 16.358], [0.646, 6.306, 16.453], [-3.537, 9.087, 16.344], [-5.195, 6.273, 16.301], [-1.324, 3.646, 16.45], [-2.312, 2.229, 18.61], [-6.323, 4.9, 18.538], [-3.345, 4.952, 18.582], [0.568, 2.037, 18.504], [2.55, 4.944, 18.631], [-1.337, 7.829, 18.514], [-2.256, 6.318, 20.738], [1.591, 3.394, 20.724], [-3.354, 8.883, 20.736], [0.529, 6.442, 20.731], [-1.202, 3.632, 20.75], [-5.409, 6.27, 20.795]]}, "structure_relaxed_in_r2scan": {"lattice_angstrom": [[3.921, 5.545, 0.0], [-7.841, 5.545, 0.0], [-1.593, 4.476, 39.137]], "species": ["Sn", "Sn", "Sn", "Pt", "Sn", "Pt", "Sn", "Pt", "Pt", "Sn", "Pt", "Sn", "Sn", "Si", "Si", "Ge", "Ge", "Si", "Ge", "Ge", "Si", "Ge", "Si", "Ge", "Si", "Si", "Si", "Ge", "Si", "Ge", "Ge", "Si", "Si", "Si", "Ge", "Ge", "Ge", "Si", "Si", "Si", "Ge", "Ge", "Ge", "Si", "Si", "Si", "Ge", "Ge", "Ge", "Si", "Si", "Si", "Ge", "Ge", "Ge", "Si", "Si", "Si", "Ge", "Ge", "Ge", "Si", "Si", "Si", "Ge", "Ge", "Ge", "Si", "Si", "Si", "Ge", "Ge", "Ge", "Si", "Ge", "Si", "Ge", "Ge", "Si", "Ge", "Si", "Ge", "Si", "Si", "Ge", "Si", "Ge", "Si", "Ge", "Pt", "Pt", "Pt", "Sn", "Sn", "Pt", "Pt", "Sn", "Sn", "Sn", "Pt", "Pt", "Sn", "Sn", "Sn", "Sn", "Pt", "Pt", "Sn", "Sn", "Sn", "Sn", "Pt", "Pt", "Sn", "Sn", "Sn", "Sn"], "cartesian_positions_angstrom": [[-3.873, 6.213, -16.529], [1.893, 5.923, -16.399], [-1.99, 8.477, -15.511], [-0.996, 5.719, -16.223], [0.168, 3.06, -15.997], [-4.748, 8.978, -16.122], [-2.525, 4.042, -14.703], [-4.875, 5.052, -14.271], [-1.525, 1.734, -14.124], [-3.681, 10.848, -13.987], [-2.497, 6.644, -13.572], [-5.092, 7.613, -13.84], [0.106, 6.038, -13.628], [-1.892, 2.737, -11.948], [-1.988, 8.139, -11.841], [-3.976, 4.1, -11.922], [-0.013, 4.208, -11.671], [1.972, 2.929, -11.556], [-3.82, 9.688, -11.595], [1.98, 6.991, -9.868], [-3.918, 5.482, -9.899], [-1.971, 6.892, -9.792], [0.031, 5.589, -9.736], [-5.835, 6.92, -9.752], [-3.903, 11.153, -9.737], [-1.968, 8.306, -7.852], [-1.944, 2.793, -7.876], [-3.924, 4.148, -7.889], [-5.85, 8.326, -7.811], [0.028, 4.165, -7.817], [-3.905, 9.724, -7.813], [-3.914, 5.53, -5.902], [-7.834, 5.56, -5.864], [0.01, 5.553, -5.87], [-1.959, 6.931, -5.884], [-5.863, 6.928, -5.867], [1.969, 6.949, -5.899], [-1.96, 8.317, -3.921], [-5.881, 8.317, -3.921], [-1.96, 2.772, -3.921], [-3.921, 4.158, -3.921], [-3.921, 9.703, -3.921], [0.0, 4.158, -3.921], [-3.921, 5.545, -1.96], [0.0, 0.0, -1.96], [0.0, 5.545, -1.96], [-1.96, 6.931, -1.96], [-5.881, 6.931, -1.96], [1.96, 6.931, -1.96], [-1.96, 8.317, 0.0], [-5.881, 8.317, 0.0], [-1.96, 2.772, 0.0], [-3.921, 4.158, 0.0], [-3.921, 9.703, 0.0], [0.0, 4.158, 0.0], [-3.921, 5.545, 1.96], [-7.841, 5.545, 1.96], [0.0, 5.545, 1.96], [-1.96, 6.931, 1.96], [-5.881, 6.931, 1.96], [1.96, 6.931, 1.96], [-1.96, 8.317, 3.921], [1.96, 2.772, 3.921], [-1.96, 2.772, 3.921], [-3.921, 4.158, 3.921], [-3.921, 9.703, 3.921], [0.0, 4.158, 3.921], [-3.894, 5.509, 5.898], [-7.809, 5.549, 5.899], [0.046, 5.544, 5.856], [-1.938, 6.895, 5.834], [-5.832, 6.924, 5.903], [2.0, 6.94, 5.891], [-1.952, 8.294, 7.75], [0.088, 4.127, 7.779], [-1.877, 2.75, 7.88], [-3.89, 4.086, 7.852], [-3.858, 9.72, 7.88], [-5.799, 8.309, 7.877], [-1.98, 6.8, 9.59], [0.093, 5.608, 9.626], [-1.795, 1.346, 9.85], [-7.679, 5.479, 9.928], [-3.932, 5.401, 9.862], [-5.81, 7.016, 9.941], [-1.731, 8.092, 11.54], [-0.067, 4.428, 11.66], [-1.862, 2.802, 11.785], [-3.614, 9.55, 11.97], [-3.856, 4.029, 11.767], [1.927, 2.99, 12.038], [-0.35, 6.685, 12.871], [-4.98, 6.228, 12.805], [-2.335, 5.356, 13.883], [-6.902, 5.079, 14.255], [-2.302, 2.587, 14.192], [2.074, 5.081, 13.937], [0.383, 2.224, 14.231], [-1.185, 8.55, 14.668], [1.344, 3.733, 16.378], [-2.414, 6.508, 16.396], [0.554, 6.487, 16.381], [-3.708, 9.116, 16.42], [-5.317, 6.279, 16.285], [-1.455, 3.817, 16.484], [-2.33, 2.298, 18.63], [-6.368, 5.0, 18.584], [-3.458, 4.994, 18.639], [0.508, 2.141, 18.44], [2.493, 5.098, 18.57], [-1.408, 7.897, 18.532], [-2.332, 6.321, 20.721], [1.493, 3.56, 20.569], [-3.477, 8.911, 20.687], [0.432, 6.457, 20.699], [-1.263, 3.613, 20.841], [-5.644, 6.407, 20.882]]}}], "notes_on_the_results": {"notes": ["the search could add or remove atoms at the chemical potentials given, as if from a reservoir, and the interface energy includes what that gained; had the two crystals been their only source, with pure elements left over, the same cells would give 0.96 J/m², or less if those elements reacted in turn"]}, "run_times": ["structure search with the learned potential PET-MAD, 3 runs (117 to 155 atoms): 513 to 670 s each on 16 vCPUs (AMD EPYC).", "r²SCAN relaxation in our DFT code, 3 runs (117 to 155 atoms): 132 to 202 s each on 16 vCPUs (AMD EPYC, Intel Xeon).", "r²SCAN single point in our DFT code (155 atoms): 724 s on 16 vCPUs (AMD EPYC).", "r²SCAN single point in our DFT code, 2 runs (117 to 154 atoms): 138 to 177 s each on 16 vCPUs (AMD EPYC)."]}